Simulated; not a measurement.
{"formula": "FeNi5Al4", "space_group": "P4/mmm", "property": "magnetocrystalline anisotropy and orbital moments", "method": {"name": "r²SCAN with spin–orbit coupling, in the projected form, by second variation, summed by tetrahedra", "program": "dft", "known_error": "On 20 ferromagnetic metals in our tests, given their measured structures and orders, it had the measured easy direction for 16 and the anisotropy constant within a factor of two for 10, but another order can reverse its sign. r²SCAN has no unique form for spins that can tilt. On 60 random magnets with small cells, in the DFT code but with smearing, older PAW data and coarser k-meshes, the spin–orbit part in its multicollinear form, which we trust less, differed from the projected form's by a median of 21%, and had the other sign for 6. In the projected form, second variation came within 10% of self-consistent runs for 56 of the 58 of those that had both."}, "notes": ["The anisotropy is for 0 K, and includes the dipolar energy. We haven't tested the orbital moments against measurements.", "An element's sites are numbered as they come in the structure.", "The remaining notes are on the crystal's structure and ground state.", "r²SCAN puts the magnetic metals Cr, Fe and Co too low in energy beside many of their compounds, so one that has been made can seem unstable, most of all where that element is among its competing phases.", "r²SCAN can give a metal moments that are too large, or that the real one lacks, and can choose the wrong order."], "caution": "The crystal's structure or ground state is in some doubt; see the notes after the results.", "values": {"anisotropy_constant_MJ_per_m3": -0.24, "anisotropy_energy_meV_per_magnetic_atom": -0.18, "easy_plane_at_right_angles_to": "c", "direction_is_clear_of_the_k_point_error": true, "field_that_turns_it_out_of_the_plane_T": 1.5, "spin_magnetisation_T": 0.39, "orbital_moments_μB": {"spins along c": {"Fe": 0.047, "Ni2": 0.03}, "spins along a": {"Fe": 0.05, "Ni2": 0.031}}}, "structure": {"cell": {"a": 2.858, "c": 14.325}, "sites": [["Fe", "1a", 0, 0, 0], ["Ni", "1d", 0.5, 0.5, 0.5], ["Ni", "2h", 0.5, 0.5, 0.0985], ["Ni", "2h", 0.5, 0.5, 0.2997], ["Al", "2g", 0, 0, 0.199], ["Al", "2g", 0, 0, 0.3997]], "relaxed_in": "r²SCAN", "starting_structure": "a calculated one from the Alexandria database"}, "ground_state": {"method": "r²SCAN", "program": "dft", "energy_above_hull_meV_per_atom": 32, "magnetic_order": "ferromagnetic", "kind_of_order_is_decided_in_this_method": false}, "notes_on_the_results": {"notes": ["Spin–orbit coupling is added to the collinear state by second variation. In r²SCAN the spin moments within atomic spheres are Fe 3.16, Ni2 0.47 μB. The magnetic atoms are taken to be those of Fe.", "The spins lie in the plane at right angles to c. Along c they cost 0.176 meV per magnetic atom more, so K = −0.241 MJ/m³, to within about 0.010 from the k-points and how they are summed.", "In meV per magnetic atom, the energy along a less that along c is made of −0.028 from spin–orbit coupling in second variation with smearing, +0.001 from removing the smearing and −0.150 from the dipolar fields between the atoms (without a sample's shape). Half the change in each element's spin–orbit energy is Fe −0.062, Ni +0.034, Al −0.001. That splits what two elements cause together equally between them, and would add up to the first part if second order were exact.", "Orbital moments are means over a site's atoms, projected on orthogonalised (Löwdin) atomic orbitals, in second variation, and positive where parallel to the atom's spin.", "As a magnet it has no easy axis, and so no magnetic hardness.", "The dipolar part is summed over the spin density of the run without spin–orbit coupling. It leaves out each atom's field on itself, taking an atom to be all the points that lie nearest to it. With touching spheres as the atoms, it would be −0.149 meV per magnetic atom, in place of −0.150.", "In its projected form, r²SCAN sees the spin density only along the direction that is being tested, so a tilt of the spins away from that direction has no exchange field.", "The finest k-mesh has 4,056 points. The directions' energies are summed on it by tetrahedra, which have no smearing but converge more slowly with the k-mesh. The density, the spin and orbital moments and the elements' shares have a Gaussian smearing of 0.1 eV. The PAW data and the cutoff, of 561 eV, are the defaults of the DFT code.", "The remaining notes are on the crystal's structure and ground state.", "The magnetic order is undecided, since the lowest states are too close to rank with confidence."]}, "run_times": {"this_property": ["r²SCAN single point (10 atoms, 507 k-points, spin-polarised): 59 s on 4 vCPUs (Intel Xeon).", "NumPy and SciPy, dipolar sum over the spin density: 12 s on 4 vCPUs (Intel Xeon).", "r²SCAN single point with force-theorem magnetic anisotropy, continued from the converged state (10 atoms, 507 k-points, 4,056-point k-mesh for the non-self-consistent bands, spin-polarised): 10 min on 4 vCPUs (Intel Xeon).", "Together these used 45 vCPU-minutes."]}}